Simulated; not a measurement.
{"formula": "WAl6Ge", "space_group": "Pm-3", "property": "relaxed structure and formation energy", "method": {"name": "r²SCAN", "program": "dft", "known_error": "On alloys and other crystals with few anions or none in our tests, it missed measured formation enthalpies by 0.05 eV per atom and volumes by 1.5% on average. Its competing phases and elements may have used any of our builds. Put on one zero, their energies agreed within 0.13 meV per atom in nine of ten, but about one magnetic run in fifty ended in another state."}, "notes": ["A learned potential took the relaxation's first steps, and DFT finished it. No distortion of lower symmetry was looked for, except any that an order of spins or orbitals brings, so the crystal may be unstable against one.", "The values with spin–orbit coupling rest on a further run, with no atom moved. All the others leave it out.", "The hull is built from a list of measured and predicted phases of these elements, in the same method. Most of those were relaxed by a learned potential and then loosely by DFT, which in a few left the potential's cell as it was.", "In our tests the cohesive energies of 22 transition metals missed by 0.4 eV per atom on average, and a compound carries its elements' errors in proportion.", "The states at the Fermi level are averaged over about 0.1 eV.", "The formation energy is relative to bcc W, fcc Al and diamond Ge.", "Our list of phases has no other structure of this formula, so none was compared.", "The relaxed crystal is itself among the listed phases, one from the Materials Project."], "values": {"formation_energy_eV_per_atom": -0.084, "energy_above_hull_meV_per_atom": 50, "cohesive_energy_eV_per_atom": 4.26, "band_gap_eV": 0.0, "states_at_fermi_level_per_eV_per_atom": 0.31, "unenhanced_sommerfeld_coefficient_mJ_per_K2_per_mol_of_atoms": 0.73, "density_g_per_cm3": 5.57, "volume_Å3_per_atom": 15.59, "magnetic_order": "none", "formation_energy_with_spin_orbit_eV_per_atom": -0.078, "band_gap_with_spin_orbit_eV": 0.0, "states_at_fermi_level_with_spin_orbit_per_eV_per_atom": 0.32, "dimensions_of_bonding": 3, "is_polar": false, "nearest_neighbours_Å": {"Al–Al": 2.44, "W–Al": 2.78, "Al–Ge": 2.81}, "neighbours": {"W": "12 Al at 2.78 Å [icosahedron]", "Al": "10 Al (1 at 2.44, 1 at 2.56 and 8 at 3.06 Å), 2 W at 2.78 Å and 2 Ge at 2.81 Å", "Ge": "12 Al at 2.81 Å [icosahedron]"}, "lowest_mixture_of_other_formulas": [{"formula": "WAl5", "space_group": "P6_322", "share_of_atoms": 0.75, "formation_energy_eV_per_atom": -0.18, "structure_is_from": "the Materials Project"}, {"formula": "Al", "share_of_atoms": 0.125}, {"formula": "Ge", "share_of_atoms": 0.125}], "energy_above_that_mixture_meV_per_atom": 50}, "structure": {"cell": {"a": 4.996}, "sites": [["W", "1a", 0, 0, 0], ["Al", "6f", 0.2443, 0, 0.5], ["Ge", "1b", 0.5, 0.5, 0.5]], "relaxed_in": "r²SCAN", "before_relaxation": {"source": "a calculated one from the Materials Project", "space_group": "Pm-3", "cell": {"a": 5.035}, "sites": [["W", "1a", 0, 0, 0], ["Al", "6f", 0.2455, 0, 0.5], ["Ge", "1b", 0.5, 0.5, 0.5]]}}, "notes_on_the_results": {"notes": ["No lower state came from starting with parallel or opposed spins."]}, "run_times": {"relaxation_and_ground_state": ["The learned potential PET-MAD, first guess at the structure, which DFT may not use (8 atoms): 14 s on 4 vCPUs (Intel Xeon).", "r²SCAN single point, 7 runs: from 4 s (8 atoms, 250 k-points, light settings) to 9 s (16 atoms, 5×5×5 k-mesh, spin-polarised, light settings) on 4 vCPUs (AMD EPYC), summing to 44 s.", "r²SCAN single point, 2 runs (16 atoms, 128 k-points, spin-polarised, light settings): 5 to 8 s each on 16 vCPUs (AMD EPYC).", "r²SCAN relaxation (8 atoms, 432 k-points, 5 steps): 9 s on 4 vCPUs (AMD EPYC).", "r²SCAN single point with band energies (8 atoms, 432 k-points, bands at 139 k-points): 12 s on 4 vCPUs (AMD EPYC).", "r²SCAN single point with density of states (8 atoms, 128 k-points, 1,024-point k-mesh for the density of states): 8 s on 4 vCPUs (AMD EPYC).", "r²SCAN+SOC single point with density of states (8 atoms, 128 k-points, 1,024-point k-mesh for the density of states): 7 s on 16 vCPUs (AMD EPYC).", "Together these used 11 vCPU-minutes."]}}